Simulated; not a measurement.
{"formula": "BaSi6ON8", "space_group": "Imm2", "property": "electric field gradients and quadrupole couplings", "method": {"name": "r²SCAN", "program": "dft", "known_error": "In our tests on 74 crystals, 83 quadrupole couplings of various elements lay typically 10% from the measured ones, and within 25% four times in five, though small ones can be far off."}, "notes": ["The gradients are for atoms at rest. Vzz is the tensor's principal value of largest size. A coupling is the size of eQVzz/h, for the isotope's tabulated quadrupole moment Q (Stone, IAEA, INDC(NDS)-0833, 2021). A site's number counts its element's sites in the structure's order.", "The remaining notes are on the crystal's structure and ground state.", "The gap in r²SCAN is typically 20 to 30% too narrow, by our tests."], "caution": "Some of these results are doubtful; see the notes after them.", "values": {"sites": {"Ba": {"Vzz_1e21_V_per_m2": -8.51, "asymmetry": 0.85, "isotope": "137Ba", "quadrupole_coupling_size_MHz": 48.6, "highest_NQR_line_MHz": 27.0}, "Si1": {"Vzz_1e21_V_per_m2": 1.98, "asymmetry": 0.18}, "Si2": {"Vzz_1e21_V_per_m2": -4.05, "asymmetry": 0.17}, "O": {"Vzz_1e21_V_per_m2": 8.15, "asymmetry": 0.49, "isotope": "17O", "quadrupole_coupling_size_MHz": 5.05, "highest_NQR_line_MHz": 1.45}, "N1": {"Vzz_1e21_V_per_m2": 2.35, "asymmetry": 0.44, "Vzz_axis": "along b", "isotope": "14N", "quadrupole_coupling_size_MHz": 1.16, "highest_NQR_line_MHz": 0.999}, "N2": {"Vzz_1e21_V_per_m2": -3.66, "asymmetry": 0.17, "Vzz_axis": "at 75° to its shortest bond (to Si)", "isotope": "14N", "quadrupole_coupling_size_MHz": 1.81, "highest_NQR_line_MHz": 1.43}, "N3": {"Vzz_1e21_V_per_m2": -3.81, "asymmetry": 0.21, "Vzz_axis": "at 88° to its shortest bond (to Si)", "isotope": "14N", "quadrupole_coupling_size_MHz": 1.89, "highest_NQR_line_MHz": 1.51}}}, "structure": {"cell": {"a": 8.121, "b": 9.716, "c": 4.841}, "sites": [["Ba", "2a", 0, 0, 0], ["Si", "4d", 0, 0.3389, 0.4616], ["Si", "8e", 0.1959, 0.3406, 0.9653], ["O", "2b", 0, 0.5, 0.3791], ["N", "4c", 0.2281, 0, 0.4358], ["N", "4d", 0, 0.3121, 0.8112], ["N", "8e", 0.1747, 0.2776, 0.3038]], "relaxed_in": "r²SCAN", "starting_structure": "a calculated one from the Materials Project"}, "ground_state": {"method": "r²SCAN", "program": "dft", "energy_above_hull_meV_per_atom": 0, "magnetic_order": "none"}, "notes_on_the_results": {"notes": ["By Löwdin's projections, N1's p orbital along the axis of Vzz holds 1.42 electrons, and the two across it 1.58 each on average; N2's p orbital along the axis of Vzz holds 1.66 electrons, and the two across it 1.47 each on average; N3's p orbital along the axis of Vzz holds 1.68 electrons, and the two across it 1.47 each on average. These counts move charge from anions to cations, so they compare only between sites with like neighbours, and to about 0.03 electron. They can explain a change of tens of percent in a gradient, but no smaller one.", "Where the asymmetry is near 1, Vzz's sign and axis say little."]}, "run_times": {"this_property": ["r²SCAN single point with electric field gradients (16 atoms, 256 k-points): 10 s on 4 vCPUs (AMD EPYC).", "r²SCAN single point (16 atoms, 256 k-points): 13 s on 4 vCPUs (AMD EPYC).", "Together these used 92 vCPU-seconds."]}}